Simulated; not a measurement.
{"formula": "Zn2AsPO7", "space_group": "Cm", "property": "elastic stiffness", "method": {"name": "r²SCAN, from the stresses under small strains with the atoms relaxed, at 0 K", "program": "dft", "known_error": "In our tests of r²SCAN on semiconductors and insulators without moments, the bulk modulus was typically 6% from the measured one (167 crystals), and the shear modulus 4%, mostly too high (57)."}, "notes": ["The remaining notes are on the crystal's structure and ground state.", "The gap in r²SCAN is typically 20 to 30% too narrow, by our tests."], "caution": "Some of these results are doubtful; see the notes after them.", "structure": {"cell": {"a": 6.682, "b": 8.31, "c": 4.726, "beta": 106.42}, "sites": [["Zn", "4b", 0, 0.1927, 0], ["As", "2a", 0.258, 0, 0.6182], ["P", "2a", 0.6954, 0, 0.4389], ["O", "2a", 0.0975, 0, 0.2756], ["O", "2a", 0.5096, 0, 0.5876], ["O", "2a", 0.8853, 0, 0.7164], ["O", "4b", 0.1893, 0.3481, 0.2607], ["O", "4b", 0.2527, 0.1678, 0.8145]], "relaxed_in": "r²SCAN", "starting_structure": "a calculated one from the Open Quantum Materials Database"}, "values": {"bulk_modulus_GPa": null, "shear_modulus_GPa": null, "young_modulus_GPa": null, "poisson_ratio": null, "elastically_stable": null, "elastic_constants_GPa": null, "density_g_per_cm3": 4.6}, "ground_state": {"method": "r²SCAN", "program": "dft", "energy_above_hull_meV_per_atom": 13, "magnetic_order": "none"}, "notes_on_the_results": {"notes": ["A strain of about 1% moves atoms by up to 0.33 Å, too far for the stresses to be taken as linear in it, so there are no reliable elastic constants. The crystal is very soft along that motion, or unstable. Atoms of the site O2, counting that element's sites in the structure's order, move furthest, one of them roughly along b, under the strain ε₅ = +1.5%, ε₆ = −1.5% (x along a and y in the plane of a and b).", "A linear fit to the stresses all the same gives, in GPa, C₁₁ = 126, C₁₂ = 73.3, C₁₃ = 79.6, C₂₂ = 217, C₂₃ = 125, C₃₃ = 211, C₄₄ = 38.3, C₅₅ = 46.0, C₆₆ = −16.9, C₁₅ = 36.7, C₂₅ = 19.2, C₃₅ = 37.9, C₄₆ = −49.3 (atoms relaxed under strains of about 1%, x along a and y in the plane of a and b). By those the crystal would be mechanically unstable, but such a fit can't show that it is. These numbers may be far off, and don't count as results."]}, "run_times": {"this_property": ["r²SCAN relaxation in a fixed cell for the elastic constants, 8 runs (11 atoms, 144 k-points): from 13 s (6 steps) to 40 s (12 steps) on 16 vCPUs (AMD EPYC), summing to 3.2 min."]}}